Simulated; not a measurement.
{"material": "amorphous Ga₁₂As₁₀Ge₆Se₇₂", "family": "infrared chalcogenide glasses", "design": {"base": "Se", "second": "Ge", "second_percent": 6, "third": "Ga", "third_percent": 12, "fourth": "As", "fourth_percent": 10}, "nominal_atomic_percent": {"As": 10.0, "Ga": 12.0, "Ge": 6.0, "Se": 72.0}, "method": "A learned potential (a NEP) made 4 melts of about 100 atoms at 1400 K. The DFT code then cooled them on r²SCAN+rVV10's own forces, from 1200 to 300 K at 14 K/ps under 0.3 GPa, at Γ, with large-core PAW datasets, a cutoff of 300 eV, a smearing of 0.15 eV, steps of 10 fs and a loose convergence of the electrons. It then relaxed the atoms and the volume at 0 K, with its usual datasets. The load was chosen to bring six trial glasses near their measured densities when a learned potential cooled them. So fast a quench leaves more disorder than a real glass has, and the composition may really crystallise or unmix. The DFT code calculated the cells in r²SCAN+rVV10 at Γ, without spin. A cell counts as relaxed if no force is over 0.15 eV/Å. A learned potential proposes how the ions follow a strain or a field, and directions in which it slides are pinned. That can leave one cell's modulus a fifth too high. The moduli are Voigt's averages, an upper bound. Neighbours are counted within 0.4 Å of the sum of their covalent radii but not across four-membered rings, and their means are over the atoms. The mean bond length averages each kind of bond's median. The formation energy is from the elements' crystals, in the same build and at the same cutoff but on their own k-meshes, with no correction. The electrons' responses are plain r²SCAN's. ε∞ and the Born charges are by perturbation theory, on a shifted 2×2×2 mesh. The spectrum is the DFT code's, of independent electrons on a 2×2×2 mesh, with the empty bands raised by HSE06's shift. Tauc's line is fitted where α is 100,000 to 400,000 per cm. The index is at 1550 nm, from that spectrum alone. The index leaves out the defects' absorption, below the Tauc gap or under 0.25 eV in r²SCAN. From that cut up to the foot of the range of Tauc's fit, or to 0.2 eV above the cut if that is higher, ε₂ is capped by a curve of Tauc's form, (1 − cut/E)², which is scaled to meet the spectrum there, so that ε₂ falls to zero with no step. That shape is a choice. The index's standard error holds the cut and the cap still. A nearly gapless cell's index can be a fifth from the others'.", "check_against_measurements": "None of these values has been checked against measurements.", "density_g_per_cm3": {"mean": 4.417, "standard_error": 0.041, "cells": 4}, "youngs_modulus_gpa": null, "refractive_index": {"mean": 2.686, "standard_error": 0.028, "cells": 4}, "static_dielectric_constant": {"mean": 11.131, "standard_error": 0.469, "cells": 4}, "tauc_gap_ev": {"mean": 1.553, "standard_error": 0.07, "cells": 4}, "mean_coordination": {"mean": 2.59, "standard_error": 0.006, "cells": 4}, "mean_bond_length_angstrom": {"mean": 2.404, "standard_error": 0.001, "cells": 4}, "formation_energy_ev_per_atom": {"mean": -0.186, "standard_error": 0.001, "cells": 4}, "reuss_lower_bound_on_youngs_modulus_gpa": null, "neighbours": {"As": {"Ge": {"number": 0.1, "median_distance_angstrom": 2.491}, "Se": {"number": 2.9, "median_distance_angstrom": 2.426}}, "Ga": {"Se": {"number": 4.0, "median_distance_angstrom": 2.425}}, "Ge": {"As": {"number": 0.167, "median_distance_angstrom": 2.491}, "Se": {"number": 3.792, "median_distance_angstrom": 2.382}}, "Se": {"As": {"number": 0.403, "median_distance_angstrom": 2.426}, "Ga": {"number": 0.667, "median_distance_angstrom": 2.425}, "Ge": {"number": 0.316, "median_distance_angstrom": 2.382}, "Se": {"number": 0.799, "median_distance_angstrom": 2.361}}}, "spectrum": {"note": "Near and below the gap it includes the defect states that so fast a quench leaves. There one cell's transition can dominate, and so coarse a mesh can exaggerate it.", "photon_energy_ev": [0.6, 1.1, 1.6, 2.1, 2.6, 3.1, 3.6, 4.1, 4.6], "epsilon_2": [0.0, 0.0, 0.079, 1.734, 4.464, 6.568, 7.469, 7.769, 7.753]}, "each_cells_hse06_gap_between_levels_at_gamma_ev": [1.761, 1.875, 1.441, 1.885], "hse06_shift_of_the_spectrum_ev": 0.548, "each_cells_refractive_index": [2.614, 2.667, 2.742, 2.717], "notes_on_the_results": {"why_null": "Values of youngs_modulus_gpa and reuss_lower_bound_on_youngs_modulus_gpa that aren't known to be sound are left out.", "remarks": ["HSE06's highest filled and lowest empty levels at Γ may be a defect's.", "HSE06's shift is how much further apart it puts the six levels on each side of the gap, on average, than r²SCAN does.", "Tauc's line is fitted to the cells' mean r²SCAN spectrum of independent electrons, raised by HSE06's shift, where α is 100,000 to 400,000 cm⁻¹.", "The cells that have a spectrum have a mean density of 4.417 g/cm³.", "The index depends on the place and the shape of its cut. With a linear ramp from 0.2 eV below the cut to 0.2 eV above it, in place of the cap, it would be 2.686."]}, "run_times": ["melt and quench on a learned NEP in LAMMPS, and an anneal on PET-MAD-S 1.6, of which only 4 hot melts are used here, 6 runs (100 atoms): 693 to 1,139 s each on 4 vCPUs (AMD EPYC, Intel Xeon).", "r²SCAN+rVV10 dynamics in the DFT code, for one of a quench's four stages, 16 runs (100 atoms): 205 to 269 s each on one H100.", "r²SCAN+rVV10 relaxation, 4 runs (100 atoms): 118 to 188 s each on 8 vCPUs (Intel Xeon).", "r²SCAN optical spectrum and HSE06 levels in the DFT code, 4 runs (100 atoms): 130 to 395 s each on 16 vCPUs (AMD EPYC, Intel Xeon).", "r²SCAN+rVV10 elastic constants in the DFT code, with the ions' moves proposed by the learned potential PET-MAD-S 1.6, 4 runs (100 atoms): 185 to 403 s each on 16 vCPUs (AMD EPYC, Intel Xeon).", "r²SCAN response to a field in the DFT code, 4 runs (100 atoms): 20 to 22 s each on one H100.", "r²SCAN+rVV10 force constants in the DFT code, along moves proposed by the learned potential PET-MAD-S 1.6, 4 runs (100 atoms): 109 to 228 s each on 16 vCPUs (AMD EPYC, Intel Xeon)."]}